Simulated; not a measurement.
{"fragment": "Ru(C2H5)Cp", "formula": "RuC7H10", "abbreviations": {"Cp": "cyclopentadienyl, C5H5"}, "face": "Ru(0001)", "about": "Part of a network of reactions for the thermal atomic layer deposition of Ru on itself. The slab was cut from the crystal at rev-vdW-DF2's lattice (a = 2.711, c = 4.276 Å), and is 6.4 Å thick, with its lowest 50% of atoms held. In rev-vdW-DF2's tests of this slab with Cl, CO and an adatom, a finer k-mesh than the energies' moved an energy of adsorption by up to 0.01 eV (0.5%), a wider cell (where the site was the same) by 0.01 eV (0.6%), and more held layers by 0.07 eV (3.3%), where the percentages are of those energies' mean size.", "method": "Plane-wave PAW DFT. rev-vdW-DF2 made the structures and vibrations, from starts that learned potentials proposed, and r²SCAN+rVV10, optB88-vdW and RPBE are single points on those structures. optB88-vdW is close kin to rev-vdW-DF2, so their agreement shows little, and RPBE has no dispersion, so it binds large fragments too weakly. A star marks what is adsorbed. Each fragment is alone in its cell on a clean face, where a film that grows is crowded and rough. Energies are electronic, with no zero-point energy unless they say so. The slab is Ru64, with its lowest 32 atoms held, in a cell of 1.02 nm² by 25 Å, with a dipole correction. Its k-mesh is 2×2 shifted for structures and 3×3 shifted for energies, which are extrapolated from a Gaussian smearing of 0.2 eV. Each energy had a search for lower electronic states. rev-vdW-DF2's also tested for a magnet, and the other methods have spin only where it found one. Free molecules and solids were relaxed in rev-vdW-DF2 too, in cells and meshes of their own, and each method has one cutoff for them and the slab. Atoms count as bonded within 1.22 times the sum of their covalent radii plus 0.1 Å, and hollows of different stacking aren't told apart. Wavenumbers are with the slab held still, so by the reduced mass the stretch of a bond to one of its atoms is too low, by up to about half where that atom is much the lighter.", "search": "The learned potential PET-MAD relaxed 64 starts, which were made by docking it at random sites. It then tried 32 changes to the lowest. Another learned potential relaxed 96 more starts. DFT relaxed 6 of the proposed structures. Its state came from none of those searches' starts, but from a second search or a saddle's descent.", "known_errors": ["Against 9 binding energies of H, O and small molecules on Ru, Rh and Ir, derived from measurements, the mean absolute error was 0.33 eV (29% of the mean size) in rev-vdW-DF2, 0.49 (43%) in r²SCAN+rVV10, 0.33 (29%) in optB88-vdW and 0.29 (25%) in RPBE. In rev-vdW-DF2, all of them were too strong. RPBE's error is mostly that of NH₃ and two alkanes, which it binds too weakly or not at all. In rev-vdW-DF2, 7 differences between them of over 0.2 eV (0.61 on average) were 25% off, and 100% had the right sign. So rev-vdW-DF2 missed our pass mark (0.2 eV and 25%, with differences under 50% off and 85% right in sign). Trends between faces are barely tested. No measured case had a halogen, a precursor or a large ligand, or was on Mo or a compound.", "In all 26 whole reactions that were checked against tabulated enthalpies (of metal halides, carbonyls and RuO₄), all four methods put the way from the gaseous precursor to the film too far uphill, by a mean 1.6 to 1.9 eV a molecule (47% to 57% of the mean size). Their spread doesn't show this error, and how it's shared among the steps is unknown.", "A random 75 early fragments were searched again, about three times as hard and from another seed. In rev-vdW-DF2 that found a state over 0.1 eV lower (3% of a mean formation energy) in 6 of them, by at most 0.8 eV. The larger ones among them had had about 50 to 65 starts on PET-MAD, where later ones have 112."], "first_starts_that_became_something_else_on_PET-MAD": {"Ru(Cp)* + C2H5*": 1}, "formation_energy_eV": {"reaction": "Ru(solid) + 7 CH4(g) → Ru(C2H5)(Cp)* + 9 H2(g)", "rev-vdW-DF2": 5.99, "r²SCAN+rVV10": 6.49, "optB88-vdW": 6.03, "RPBE": 8.45, "range": "2.46 eV, 36% of their mean size (0.50 eV without RPBE)", "signs": "agree"}, "in_rev-vdW-DF2": {"bonded": "Ru to 3 Ru; C to 1 Ru (×5)", "bonds_to_the_slab_Å": {"Ru1–Ru(s)": [2.36, 2.36, 2.59], "C9–Ru(s)": [2.25], "C11–Ru(s)": [2.17], "C13–Ru(s)": [2.25], "C15–Ru(s)": [2.25], "C17–Ru(s)": [2.24]}, "own_bonds_Å": {"Ru1–C2": 2.09, "C2–C5": 1.52, "Ru1–C11": 2.43, "C9–C11": 1.49, "C11–C13": 1.49, "C13–C15": 1.44, "C9–C17": 1.44, "C15–C17": 1.48}, "bader_charge_e": -0.4, "bader_charges_e": {"Ru1": 0.27, "C2": -0.22, "C5": 0.03, "C9": -0.12, "C11": -0.19, "C13": -0.12, "C15": -0.12, "C17": -0.12}, "work_function_eV": {"clean": 5.3, "with_it": 4.28}, "d_band_centre_of_the_bonded_atoms_when_clean_eV": -1.46, "largest_move_of_a_slab_atom_Å": 0.15, "wavenumbers_cm-1": "37 58 67 109 111 130 134 160 187 216 228 292 323 361 460 523 540 555 735 736 753 755 829 861 875 896 898 903 955 986 1005 1030 1037 1116 1151 1197 1220 1282 1314 1334 1345 1374 1428 1432 2618 2878 2895 2922 2967 3002 3067 3069 3081 3091", "poses_and_their_eV_above_it_on_the_structures_mesh": [["Ru to 3 Ru; C to 1 Ru (×5)", 0.0], ["Ru to 3 Ru; C to 1 Ru; H to 1 Ru", 0.2], ["Ru to 4 Ru; C to 1 Ru (×3); H to 1 Ru (×2); C to 2 Ru", 0.27], ["Ru to 4 Ru; C to 1 Ru (×3); H to 1 Ru", 0.58]], "structure_Å": "Ru1 0.00 0.00 1.80; C2 0.03 -0.74 3.75; H3 -0.87 -0.31 4.24; H4 0.92 -0.29 4.23; C5 0.05 -2.26 3.85; H6 0.94 -2.69 3.36; H7 0.05 -2.59 4.90; H8 -0.83 -2.71 3.36; C9 -1.19 3.31 2.16; H10 -2.15 2.98 2.55; C11 0.00 2.41 2.15; H12 0.00 1.66 3.00; C13 1.19 3.31 2.16; H14 2.15 2.99 2.55; C15 0.74 4.67 2.19; H16 1.32 5.49 2.62; C17 -0.74 4.67 2.19; H18 -1.32 5.49 2.62; Ru(s) -1.48 -0.58 0.05; Ru(s) 0.01 1.90 0.04; Ru(s) 1.48 -0.57 0.05; Ru(s) -1.37 4.20 0.09; Ru(s) 1.38 4.20 0.09"}, "notes_on_the_results": {"doubts": ["It has a ring that lies on the slab, and holds its Ru by only one carbon, so it's well on the way to splitting."]}, "run_times": ["a search for a fragment's poses with the learned potential PET-MAD (82 atoms): 310 s on 16 vCPUs (AMD EPYC).", "relaxations with a learned potential, and not DFT (82 atoms): 18 s on one shared H100.", "rev-vdW-DF2 relaxation of a slab, 7 runs (64 to 82 atoms): 29 to 396 s each on 16 vCPUs (AMD EPYC, AMD EPYC 9755).", "rev-vdW-DF2 single point on a slab, with a search for lower electronic states, 3 runs (64 to 82 atoms): 18 to 480 s each on 16 vCPUs (AMD EPYC, Intel Xeon 6975P-C).", "r²SCAN+rVV10 single point on a slab, with a search for lower electronic states, 2 runs (64 to 82 atoms): 115 to 321 s each on 16 vCPUs (AMD EPYC, AMD EPYC 9755).", "optB88-vdW single point on a slab, with a search for lower electronic states, 2 runs (64 to 82 atoms): 35 to 108 s each on 16 vCPUs (AMD EPYC, AMD EPYC 9755).", "RPBE single point on a slab, with a search for lower electronic states, 2 runs (64 to 82 atoms): 31 to 111 s each on 16 vCPUs (AMD EPYC, AMD EPYC 9755).", "rev-vdW-DF2 force constants of an adsorbate by finite differences in the DFT code, 3 runs (82 atoms): 831 to 1,293 s each on 16 vCPUs (AMD EPYC 9755, Intel Xeon 6975P-C)."]}